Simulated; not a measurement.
{"formula": "Au2S", "space_group": "Pn-3m", "property": "surface energy and band edges", "of": {"face": "(1 1 0)", "termination": "half a plane of Au, with AuS at 1.87 Å beneath it as cut"}, "method": {"name": "r²SCAN on a slab", "program": "dft"}, "notes": ["The cut leaves half of one plane on each side, and a face that ends in a whole plane can have very different values.", "The cut breaks 5.1 Au–S (2.29 Å) bonds per nm², for the two new faces together.", "The slab is bare and stoichiometric. A learned potential (PET-OMat) chose its cut and starting positions, from which r²SCAN relaxed it, with its middle held.", "The values leave out spin–orbit coupling.", "The remaining notes are on the crystal's structure and ground state.", "The gap in r²SCAN is typically 20 to 30% too narrow, by our tests.", "With spin–orbit coupling a gap in r²SCAN is usually too narrow, so it needn't be nearer the real one than the gap without."], "caution": "Some of these results are doubtful; see the notes after them.", "values": {"surface_energy_J_per_m2": null, "ionisation_energy_eV": null, "electron_affinity_eV": null}, "structure": {"origin_choice": 2, "cell": {"a": 5.279}, "sites": [["Au", "4b", 0, 0, 0], ["S", "2a", 0.25, 0.25, 0.25]], "relaxed_in": "r²SCAN", "starting_structure": "a measured one from the Crystallography Open Database", "slab": {"atoms": 48, "thickness_A": 14.9, "surface_cell": {"a": 7.47, "b": 10.56, "gamma": 90.0}}}, "ground_state": {"method": "r²SCAN", "program": "dft", "energy_above_hull_meV_per_atom": 0, "magnetic_order": "none"}, "notes_on_the_results": {"notes": ["More than 3.5 Å below the face, neighbouring atoms move 0.5 Å against each other as the slab relaxes, so it may no longer be a piece of this crystal. So its figures are unreliable, and none is given as a value.", "The remaining notes are on the crystal's structure and ground state.", "Its volume ends 16% larger than in the measured structure from which it began, which is beyond the usual error."], "on_the_method": {"known_error": "None applies, since it gives no value."}}, "run_times": {"this_property": ["The learned potential PET-OMat, first guess at the structure, which DFT may not use (6 atoms): 9 s on 4 vCPUs (AMD EPYC).", "The learned potential PET-OMat, screening and relaxations of candidate slabs, 3 runs (at most 128 atoms): from 59 s (1 face) to 4.4 min (8 faces) on 16 vCPUs, summing to 7.5 min.", "r²SCAN relaxation in a fixed cell, 2 runs (cell with vacuum, 5 steps): 11 s (18 atoms, 16 k-points) and 24 s (48 atoms, 6 k-points) on 16 vCPUs (AMD EPYC).", "r²SCAN single point, 5 runs: from 4 s (6 atoms, 108 k-points) to 54 s (48 atoms, 6 k-points, cell with vacuum) on 4 vCPUs, summing to 1.7 min.", "r²SCAN relaxation in a fixed cell, 3 runs (cell with vacuum): from 28 s (24 atoms, 25 k-points, 5 steps) to 48 s (48 atoms, 6 k-points, 7 steps) on 16 vCPUs (AMD EPYC), summing to 1.8 min.", "r²SCAN single point, 3 runs (cell with vacuum): from 19 s (24 atoms, 36 k-points) to 30 s (48 atoms, 9 k-points) on 16 vCPUs (AMD EPYC), summing to 68 s.", "r²SCAN single point (18 atoms, 16 k-points, cell with vacuum): 25 s on 4 vCPUs (AMD EPYC).", "r²SCAN single point with band energies, 2 runs (cell with vacuum): 51 s (24 atoms, 36 k-points, bands at 24 k-points) and 75 s (48 atoms, 9 k-points, bands at 14 k-points) on 16 vCPUs (AMD EPYC).", "r²SCAN single point with band energies (6 atoms, 54 k-points, bands at 1 k-point): 5 s on 4 vCPUs (AMD EPYC).", "HSE06 single point with band energies (6 atoms, 54 k-points, bands at 1 k-point): 8 s on 16 vCPUs (AMD EPYC).", "HSE06 single point (18 atoms, 16 k-points, cell with vacuum): 49 s on 16 vCPUs (AMD EPYC).", "Together these used 3.9 vCPU-hours.", "These runs were for 3 cuts of its faces together."]}}